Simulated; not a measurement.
{"formula": "RbAl(NH2)4", "space_group": "P4/n", "property": "refractive index and optical absorption", "method": {"name": "r²SCAN+rVV10 by independent particles, moved to HSE06's gap, without excitons, local fields, phonons or spin–orbit coupling", "program": "dft", "known_error": "In our tests on 54 crystals with direct gaps over 1.2 eV, it missed the refractive index measured below the gap by 3% on average, while Abbe numbers were about a quarter too high, and absorption near the edge was often only half the measured."}, "notes": ["The remaining notes are on the crystal's structure and ground state.", "A crystal with this formula and space group has been made, but this one began from another, predicted structure, and needn't have the same arrangement of atoms.", "The gap in r²SCAN+rVV10 is typically 20 to 30% too narrow, by our tests."], "caution": "The crystal's structure or ground state is in some doubt; see the notes after the results.", "values": {"refractive_index_at_long_wavelengths": 1.64, "electronic_permittivity": 2.7, "refractive_index_at_589_nm": 1.66, "refractive_index_at_589_nm_by_polarisation": {"across c": 1.67, "along c": 1.65}, "birefringence_at_long_wavelengths": 0.022, "birefringence_at_589_nm": 0.026, "abbe_number": 48, "onset_of_direct_absorption_at_1_per_μm_eV": 5.59, "onset_above_band_gap_eV": 0.8, "onset_of_direct_absorption_at_10_per_μm_eV": 6.41, "direct_absorption_at_589_nm_per_μm": 0, "efficiency_of_an_ideal_solar_cell_0.5_μm_thick_by_direct_absorption_percent": 0.0}, "structure": {"origin_choice": 2, "cell": {"a": 7.239, "c": 4.94}, "sites": [["Rb", "2c", 0.25, 0.25, 0.3114], ["Al", "2a", 0.25, 0.75, 0], ["N", "8g", 0.0739, 0.6592, 0.2386], ["H", "8g", 0.0405, 0.4149, 0.8109], ["H", "8g", 0.1173, 0.8854, 0.5744]], "relaxed_in": "r²SCAN+rVV10", "starting_structure": "a calculated one from the Materials Project"}, "ground_state": {"method": "r²SCAN+rVV10", "program": "dft", "energy_above_hull_meV_per_atom": 0, "magnetic_order": "none"}, "notes_on_the_results": {"notes": ["Every transition is moved up by 0.95 eV, which makes the least direct gap 4.79 eV, as in HSE06. That is also its band gap.", "The transition across r²SCAN+rVV10's least direct gap, at Γ, is forbidden or nearly so: its Kane energy 2|p|²/m is under 0.01 eV. The first transition at that point whose mean Kane energy is 1 eV or more lies 0.81 eV higher.", "Direct absorption that is under 1 per μm, but can still matter in a thick piece, begins at the least direct gap of 4.79 eV.", "Some polarisation reaches 1 per μm at 5.58 eV, and at 5.92 eV all of them do, a spread of 0.34 eV. By axis, it is first reached at 5.58 eV across c and 5.92 eV along c.", "Up to 12 eV, the mean ε₂, smoothed by 0.1 eV, has peaks of 3.1 at 8.2 eV and 2.9 at 11.1 eV.", "The onsets share the error of HSE06's gap. In our tests on crystals other than halides to which it gave 4 to 6 eV, HSE06 missed 14 measured band gaps by 0.4 eV on average, nearly always too narrow, and 28 edges of absorption by as much, either way.", "The remaining notes are on the crystal's structure and ground state.", "The crystal's relaxation moved far from the starting structure.", "The crystal's strongest bonds, judged by their lengths, formed layers before its relaxation, and now form a three-dimensional network."]}, "run_times": {"this_property": ["HSE06 single point with band energies (28 atoms, 36 k-points, bands at 4 k-points): 13 s on 16 vCPUs (Intel Xeon).", "r²SCAN+rVV10 single point with independent-particle optics (28 atoms, 72 k-points, 36-point k-mesh for the optics, 106 bands, k·p interpolation between the k-points): 43 s on 4 vCPUs (Intel Xeon).", "r²SCAN+rVV10 single point with independent-particle optics (28 atoms, 72 k-points, 1 k-point for the optics, 42 empty bands): 28 s on 4 vCPUs (Intel Xeon).", "Together these used 8.2 vCPU-minutes."]}}